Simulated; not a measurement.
{"formula": "LiTiF5", "space_group": "C2/c", "property": "Bader charges", "method": {"name": "r²SCAN, with Bader's analysis of the density", "program": "our DFT code", "known_error": "In our tests on over 100 crystals, our DFT code's and VASP's mean charges of an element differed by 0.01 e in the median, and by about 0.3 e at most, in perchlorates, where our DFT code's match a calculation with all the electrons."}, "notes": ["A Bader charge is not an oxidation state: in a salt it's usually smaller, and in an alloy it also counts how the atoms share the space.", "Our own script averages the atoms' charges, and gives any maximum of the density on a bond between two like atoms of a non-metal or metalloid to those atoms.", "The remaining notes are on the crystal's structure and ground state.", "The gap of a halide in r²SCAN is typically 25 to 35% too narrow, by our tests."], "structure": {"cell": {"a": 8.129, "b": 6.733, "c": 7.559, "beta": 118.66}, "sites": [["Li", "4e", 0, 0.4414, 0.25], ["Ti", "4a", 0, 0, 0], ["F", "4e", 0, 0.9296, 0.25], ["F", "8f", 0.0299, 0.2632, 0.4564], ["F", "8f", 0.2445, 0.4653, 0.861]], "relaxed_in": "r²SCAN", "starting_structure": "a calculated one from the Alexandria database"}, "values": {"mean_charges_e": {"Li": 0.92, "Ti": 2.56, "F": -0.7}, "mean_basin_volumes_Å3": {"Li": 3.2, "Ti": 6.5, "F": 16.2}}, "ground_state": {"method": "r²SCAN", "program": "our DFT code", "energy_above_hull_meV_per_atom": 12, "magnetic_order": "none"}, "run_times": {"this_property": ["Our DFT code, r²SCAN single point with Bader charges (14 atoms, 243 k-points): 10 s on 16 vCPUs (Intel Xeon)."]}}